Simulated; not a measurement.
{"formula": "NH4NiMoSe4", "space_group": "P1", "property": "altermagnetism and spin splitting", "method": {"name": "r²SCAN+rVV10", "program": "dft", "known_error": "Its classing of a given order agreed with a second analysis for all 137 antiferromagnets in our tests, so it is as sure as the calculated order and structure."}, "notes": ["The remaining notes are on the crystal's structure and ground state.", "r²SCAN's large moments can open a gap in a chalcogenide or pnictide of Fe, Co or Ni that is really a metal, as FeSe is, though a real gap may also be over twice as wide.", "r²SCAN+rVV10 can choose the wrong magnetic order, or give one to a crystal that really has none."], "values": {"is_altermagnet": false, "largest_spin_moment_within_a_sphere_μB": 0.68}, "structure": {"cell": {"a": 5.501, "b": 6.348, "c": 6.508, "alpha": 77.09, "beta": 64.91, "gamma": 64.73}, "sites": [["N", "1a", 0, 0, 0], ["H", "1a", 0.0599, 0.0344, 0.826], ["H", "1a", 0.1809, 0.9051, 0.039], ["H", "1a", 0.8696, 0.9053, 0.056], ["H", "1a", 0.8896, 0.1561, 0.0788], ["Ni", "1a", 0.2614, 0.4967, 0.5003], ["Mo", "1a", 0.7547, 0.4964, 0.4986], ["Se", "1a", 0.2018, 0.1807, 0.4242], ["Se", "1a", 0.396, 0.4011, 0.8116], ["Se", "1a", 0.6178, 0.5912, 0.1816], ["Se", "1a", 0.8132, 0.8095, 0.5763]], "relaxed_in": "r²SCAN+rVV10", "starting_structure": "a calculated one from the Alexandria database"}, "ground_state": {"method": "r²SCAN+rVV10", "program": "dft", "energy_above_hull_meV_per_atom": 51, "magnetic_order": "antiferromagnetic"}, "notes_on_the_results": {"notes": ["In the calculated order, spins are opposed in all of the Ni–Ni pairs at 5.50 Å and in all at 6.35 Å. The real crystal's pattern can be another.", "It isn't an altermagnet, since a translation takes one spin's atoms to the other's, which makes the two spins' bands the same at every k-point. None of the orders that were searched is one."]}}